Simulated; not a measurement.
{"formula": "TlMg2In2Cl7", "space_group": "C2/m", "property": "refractive index and optical absorption", "method": {"name": "r²SCAN+rVV10 by independent particles, moved to HSE06's gap, without excitons, local fields, phonons or spin–orbit coupling", "program": "dft", "known_error": "In our tests on 54 crystals with direct gaps over 1.2 eV, it missed the refractive index measured below the gap by 3% on average, while Abbe numbers were about a quarter too high, and absorption near the edge was often only half the measured."}, "notes": ["If p, d or f levels of Tl form a band edge, spin–orbit coupling mixes them, which can brighten a weak or forbidden transition, though not one that parity forbids, and can shrink the spread between polarisations.", "The onsets share the error of HSE06's gap. In our tests on 150 semiconductors to which it gave 1 to 4 eV, HSE06 missed the measured gap by 0.3 eV on average, and was up to about 1 eV too narrow in ionic ones.", "In our tests on five halides of Tl or Pb, HSE06's gap with the coupling was 0.4 to 1.0 eV narrower than the measured one.", "Coordinates of k are in the reciprocal axes of the conventional cell.", "The remaining notes are on the crystal's structure and ground state.", "Without spin–orbit coupling, the gap in r²SCAN+rVV10 of a halide of Tl or Pb is typically about 10% too narrow.", "With spin–orbit coupling a gap in r²SCAN+rVV10 is usually too narrow, so it needn't be nearer the real one than the gap without."], "caution": "Some of these results are doubtful; see the notes after them.", "structure": {"cell": {"a": 6.991, "b": 6.967, "c": 12.993, "beta": 100.86}, "sites": [["Tl", "2a", 0, 0, 0], ["Mg", "4i", 0.4289, 0, 0.8037], ["In", "4i", 0.182, 0, 0.3716], ["Cl", "2b", 0, 0.5, 0], ["Cl", "4i", 0.3783, 0, 0.6118], ["Cl", "8j", 0.1855, 0.2519, 0.809]], "relaxed_in": "r²SCAN+rVV10", "starting_structure": "a calculated one from the Alexandria database"}, "values": {"refractive_index_at_long_wavelengths": 1.97, "electronic_permittivity": 3.9, "refractive_index_at_589_nm": 2.04, "refractive_index_at_589_nm_by_polarisation": {"along b": 2.04, "at 48° from c": 2.04, "at 37° from a": 2.05}, "birefringence_at_long_wavelengths": 0.016, "birefringence_at_589_nm": 0.018, "abbe_number": 20, "onset_of_direct_absorption_at_1_per_μm_eV": 4.06, "onset_above_band_gap_eV": 0.06, "onset_of_direct_absorption_at_10_per_μm_eV": 4.37, "direct_absorption_at_589_nm_per_μm": 0, "efficiency_of_an_ideal_solar_cell_0.5_μm_thick_by_direct_absorption_percent": 0.0}, "ground_state": {"method": "r²SCAN+rVV10", "program": "dft", "energy_above_hull_meV_per_atom": 29, "magnetic_order": "none"}, "notes_on_the_results": {"notes": ["Every transition is moved up by 0.56 eV, which makes the least direct gap 4.01 eV, as in HSE06. That is also its band gap, to within 0.02 eV.", "The transition across r²SCAN+rVV10's least direct gap, at the zone-boundary point k = (0.5, 0.5, −0.5), is forbidden or nearly so: its Kane energy 2|p|²/m is under 0.01 eV. The first transition at that point whose mean Kane energy is 1 eV or more lies 0.11 eV higher.", "Some polarisation reaches 1 per μm at 4.04 eV, and at 4.28 eV all of them do, a spread of 0.24 eV. The first polarisation lies along b and the last at 29° from c, 90° apart.", "Up to 11 eV, the mean ε₂, smoothed by 0.1 eV, has peaks of 3.4 at 5.0 eV, 5.9 at 6.4 eV and 5.0 at 10.8 eV.", "Spin–orbit coupling, which is left out, narrows the least direct gap by 0.10 eV, and may move the onsets by as much."]}, "run_times": {"this_property": ["HSE06 single point with band energies (12 atoms, 18 k-points, bands at 3 k-points): 9 s on 16 vCPUs (Intel Xeon).", "r²SCAN+rVV10 single point with independent-particle optics (12 atoms, 64 k-points, 16-point k-mesh for the optics, 111 bands, k·p interpolation between the k-points): 78 s on 4 vCPUs (Intel Xeon).", "r²SCAN+rVV10 single point with independent-particle optics (12 atoms, 64 k-points, 1 k-point for the optics, 25 empty bands): 39 s on 4 vCPUs (Intel Xeon).", "Together these used 10 vCPU-minutes."]}}